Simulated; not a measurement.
{"formula": "TlUCl6", "space_group": "C2/m", "property": "magnetic ground state among collinear orders", "method": {"name": "r²SCAN+U (U = 1 eV on uranium)", "program": "dft", "known_error": "On oxides and halides of Ce and uranium we have tested it on only two measured magnets, which are too few to give its error."}, "notes": ["The moments are spins alone, and a site's is that within a sphere whose radius is about 0.4 of its atom's shortest bond.", "A label such as Cl1 counts that element's sites, in the structure's order.", "The values with spin–orbit coupling rest on a further run, with no atom moved and the spins started along c. All the others leave it out. A small change in an actinide's spin doesn't show that the coupling matters little.", "The moments on uranium are the spins alone, without the orbital moment, which opposes the spin and is usually as large or larger. The real moments on uranium, and their order, may be quite different, or they may vanish.", "In our tests on UO₂, CeO₂ and CeF₃, the gap in r²SCAN+U was about 1 to 3 eV too narrow (against the measured gaps in Chen and Kaltsoyannis, J. Phys. Chem. C 126, 11426, 2022; Lukens et al., Chemical Science, 2023; and Itoh et al., Journal of Luminescence, 2009).", "With spin–orbit coupling a gap in r²SCAN+U is usually too narrow, so it needn't be nearer the real one than the gap without."], "caution": "Some of these results are doubtful; see the notes after them.", "structure": {"cell": {"a": 8.557, "b": 9.199, "c": 6.85, "beta": 109.67}, "sites": [["Tl", "2a", 0, 0, 0], ["U", "2d", 0, 0.5, 0.5], ["Cl", "4i", 0.208, 0, 0.5112], ["Cl", "8j", 0.0882, 0.3082, 0.7819]], "relaxed_in": "r²SCAN+U (U = 1 eV on uranium)", "starting_structure": "a calculated one from the Open Quantum Materials Database"}, "values": {"magnetic_order": "antiferromagnetic", "kind_of_order_is_decided_in_this_method": true, "net_moment_μB_per_formula_unit": 0.0, "site_moments_μB": {"U": [1.11, -1.11], "Cl1": [0.04, -0.04], "Cl2": [0.04, -0.04]}, "with_spin_orbit": {"sizes_of_spin_moments_μB": {"U": 1.02}}, "without_it_on_the_same_k_points": {"sizes_of_spin_moments_μB": {"U": 1.11}}, "list_of_orders": [{"order": "the ground state's order (spins opposed in half of the U–U pairs at 6.28 Å and none at 6.85 Å)", "energy_meV_per_magnetic_atom": -0.6}, {"order": "spins opposed in half of the U–U pairs at 6.28 Å and all at 6.85 Å", "energy_meV_per_magnetic_atom": -0.5}, {"order": "spins opposed in none of the U–U pairs at 6.28 Å and all at 6.85 Å", "energy_meV_per_magnetic_atom": -0.3}, {"order": "spins opposed in all of the U–U pairs at 6.28 Å and none at 6.85 Å", "energy_meV_per_magnetic_atom": -0.2}, {"order": "parallel spins", "energy_meV_per_magnetic_atom": 0}]}, "ground_state": {"method": "r²SCAN+U", "program": "dft", "energy_above_hull_meV_per_atom": 0}, "notes_on_the_results": {"notes": ["By their coarse meshes of k-points, the list's energies can be several meV off.", "The lowest orders that were compared lie within 1 meV per magnetic atom of each other, so in this method the crystal would order only below about 10 K, if at all, unless other pairs of spins couple more strongly.", "Spins are opposed in half of the U–U pairs at 6.28 Å and in none at 6.85 Å. The spins form alternating (110) layers, 6.1 Å apart. With its spins parallel, the net moment is 1.00 μB per formula unit, which counts the spin outside the spheres too.", "This is the lowest state found from 11 collinear starts. The list's distances and energies, per U, are from rougher runs with fewer k-points, on the structure relaxed from parallel spins. With the full k-points, and relaxed only where that promised a gain, this state lies 0.6 meV per U below parallel spins. Relaxing this order promised next to no gain, so its structure is the one to which the parallel start relaxed. The list leaves out further states, from −0.1 up.", "The electrons with a U may settle in several states, and this is the lowest that a search found in this cell."]}}